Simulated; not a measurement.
{"formula": "Sr11Ir4O24", "space_group": "I4_1/a", "property": "electric field gradients and quadrupole couplings", "method": {"name": "r²SCAN", "program": "dft", "known_error": "These runs use the DFT code's usual PAW data, as the ground state did."}, "notes": ["The gradients are for atoms at rest. Vzz is the tensor's principal value of largest size. A coupling is the size of eQVzz/h, for the isotope's tabulated quadrupole moment Q (Stone, IAEA, INDC(NDS)-0833, 2021). A site's number counts its element's sites in the structure's order.", "Spin–orbit coupling is left out, which can move the gradients at and beside Ir. In our tests it moved some heavy elements' by next to nothing, and Bi's in Bi₂Se₃ by over half.", "The gradient at Ir depends on how its open d shell is filled, which spin–orbit coupling, left out here, can change. In our tests on four salts of Fe with nearly degenerate d orbitals, the splittings were mostly 1.6 to 3 times too large.", "The remaining notes are on the crystal's structure and ground state.", "Without a U, r²SCAN can turn an insulating oxide or halide with moments into a metal.", "The magnetic orders were compared without spin–orbit coupling, which is strong on Ir, and can change which is lowest.", "r²SCAN can give a metal moments that are too large, or that the real one lacks, and can choose the wrong order."], "caution": "Some of these results are doubtful; see the notes after them.", "structure": {"origin_choice": 2, "cell": {"a": 11.691, "c": 16.074}, "sites": [["Sr", "4a", 0, 0.25, 0.125], ["Sr", "8e", 0, 0.25, 0.3622], ["Sr", "16f", 0.0261, 0.0383, 0.7182], ["Sr", "16f", 0.2058, 0.014, 0.1367], ["Ir", "8c", 0, 0, 0], ["Ir", "8d", 0, 0, 0.5], ["O", "16f", 0.0121, 0.4753, 0.1183], ["O", "16f", 0.0785, 0.4229, 0.5864], ["O", "16f", 0.0957, 0.1269, 0.4772], ["O", "16f", 0.1061, 0.4346, 0.4221], ["O", "16f", 0.1135, 0.1166, 0.998], ["O", "16f", 0.1207, 0.3856, 0.9815]], "relaxed_in": "r²SCAN", "starting_structure": "a guess, made by putting other elements into another crystal's structure, and relaxing or resizing it with learned potentials"}, "values": {"sites": {"Sr1": {"Vzz_1e21_V_per_m2": 6.96, "asymmetry": 0.02, "isotope": "87Sr", "quadrupole_coupling_size_MHz": 51.3, "highest_NQR_line_MHz": 8.55}, "Sr2": {"Vzz_1e21_V_per_m2": -2.12, "asymmetry": 0.92, "isotope": "87Sr", "quadrupole_coupling_size_MHz": 15.6, "highest_NQR_line_MHz": 2.42}, "Sr3": {"Vzz_1e21_V_per_m2": 6.05, "asymmetry": 0.88, "isotope": "87Sr", "quadrupole_coupling_size_MHz": 44.7, "highest_NQR_line_MHz": 6.95}, "Sr4": {"Vzz_1e21_V_per_m2": 6.05, "asymmetry": 0.78, "isotope": "87Sr", "quadrupole_coupling_size_MHz": 44.6, "highest_NQR_line_MHz": 7.05}, "Ir1": {"Vzz_1e21_V_per_m2": 12.9, "asymmetry": 0.79, "Vzz_axis": "towards a neighbouring O", "isotope": "191Ir", "quadrupole_coupling_size_MHz": 254, "highest_NQR_line_MHz": 140}, "Ir2": {"Vzz_1e21_V_per_m2": -21.7, "asymmetry": 0.35, "Vzz_axis": "towards a neighbouring O", "isotope": "191Ir", "quadrupole_coupling_size_MHz": 428, "highest_NQR_line_MHz": 218}, "O1": {"Vzz_1e21_V_per_m2": 7.01, "asymmetry": 0.26, "isotope": "17O", "quadrupole_coupling_size_MHz": 4.34, "highest_NQR_line_MHz": 1.28}, "O2": {"Vzz_1e21_V_per_m2": -6.01, "asymmetry": 0.83, "isotope": "17O", "quadrupole_coupling_size_MHz": 3.72, "highest_NQR_line_MHz": 1.01}, "O3": {"Vzz_1e21_V_per_m2": 5.94, "asymmetry": 0.79, "isotope": "17O", "quadrupole_coupling_size_MHz": 3.68, "highest_NQR_line_MHz": 1.01}, "O4": {"Vzz_1e21_V_per_m2": 6.53, "asymmetry": 0.15, "isotope": "17O", "quadrupole_coupling_size_MHz": 4.04, "highest_NQR_line_MHz": 1.21}, "O5": {"Vzz_1e21_V_per_m2": 5.5, "asymmetry": 0.28, "isotope": "17O", "quadrupole_coupling_size_MHz": 3.4, "highest_NQR_line_MHz": 1.01}, "O6": {"Vzz_1e21_V_per_m2": 8.63, "asymmetry": 0.05, "isotope": "17O", "quadrupole_coupling_size_MHz": 5.34, "highest_NQR_line_MHz": 1.6}}}, "ground_state": {"method": "r²SCAN", "program": "dft", "energy_above_hull_meV_per_atom": 0, "magnetic_order": "ferrimagnetic", "kind_of_order_is_decided_in_this_method": false}, "notes_on_the_results": {"notes": ["By Löwdin's projections in the DFT code, Ir1's d orbitals hold 6.55 electrons, and dxy + dx²−y² − (dxz + dyz)/2 − dz² is −0.02, with z along the axis of Vzz; Ir2's d orbitals hold 6.43 electrons, and dxy + dx²−y² − (dxz + dyz)/2 − dz² is −0.25, with z along the axis of Vzz. These counts move charge from anions to cations, so they compare only between sites with like neighbours, and to about 0.03 electron. A positive imbalance makes Vzz more positive, but uneven p orbitals, which aren't counted, often outweigh it.", "The gradient at Ir1 and Ir2 is less sure than the known error says.", "At Sr1, Sr2, Sr3, Sr4, O1, O2, O3, O4, O5 and O6, a coarser mesh of k-points may change the gradient by up to a quarter, or by 0.04 × 10²¹ V/m² where it is small.", "The gradients are those of the magnetic state, whose order, uneven filling of the orbitals or slight distortion can give a site a gradient or an asymmetry that the structure's symmetry forbids. Where it makes a site's atoms differ, the largest is given. Vzz runs from +11.7 to +12.9 at Ir1, from −21.7 to −20.6 at Ir2 and from −2.12 to +2.01 at Sr2. An NQR line leaves out the hyperfine field of that order, which would split it.", "Where the asymmetry is near 1, Vzz's sign and axis say little.", "The remaining notes are on the crystal's structure and ground state.", "The magnetic order is undecided, since the lowest states are too close to rank with confidence.", "In its magnetic order, a distortion shifts atoms by up to 0.02 Å, which is averaged out in the structure that is given."]}, "run_times": {"this_property": ["r²SCAN single point with electric field gradients (78 atoms, 5×5×5 k-mesh, spin-polarised): 4.4 min on 60 vCPUs (Intel Xeon).", "r²SCAN single point with electric field gradients on a coarser k-mesh as a check (78 atoms, 60 k-points, spin-polarised): 2.7 min on 16 vCPUs (Intel Xeon).", "r²SCAN single point (78 atoms, 90 k-points, spin-polarised): 21 min on 16 vCPUs (AMD EPYC).", "Together these used 11 vCPU-hours."]}}